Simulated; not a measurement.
{"formula": "Cs3TbY2S6", "space_group": "C2/m", "property": "band gap", "method": {"name": "HSE06, without phonons or spin–orbit coupling", "program": "our DFT code", "known_error": "In our tests on six semiconductors with 4f electrons in the core, HSE06's gap was narrower than the measured one, mostly an edge of absorption, by 0.35 eV on average and by up to 0.6."}, "notes": ["HSE06's band edges were sought on its k-mesh, at points where the ground state's bands lie at or near their edges, and where its own levels pointed to a narrower gap. So a place that symmetry doesn't fix is usually taken from those bands, and is only rough.", "Real 4f levels can lie within the gap, and absorb light below it.", "Coordinates of k are in the reciprocal axes of the conventional cell.", "The remaining notes are on the crystal's structure and ground state.", "Tb is calculated as trivalent, with its 4f electrons held in the core, so their moment and levels are left out. Its PAW file is pslibrary's, regenerated with an added f projector that was set by agreement with VASP."], "structure": {"cell": {"a": 7.042, "b": 12.197, "c": 8.36, "beta": 106.31}, "sites": [["Cs", "2a", 0, 0, 0], ["Cs", "4g", 0, 0.3335, 0], ["Tb", "2d", 0, 0.5, 0.5], ["Y", "4h", 0, 0.1667, 0.5], ["S", "4i", 0.227, 0, 0.6833], ["S", "8j", 0.2281, 0.333, 0.6833]], "relaxed_in": "r²SCAN+rVV10", "starting_structure": "a calculated one from the Alexandria database"}, "values": {"band_gap_eV": 3.04, "gap_type": "indirect", "valence_top_at": "Γ", "conduction_bottom_at": "zone-boundary point k = (0.5, 0.5, −0.5)", "least_direct_gap_eV": 3.37, "least_direct_gap_at": "near k = (0.5, 0.34, −0.48)"}, "ground_state": {"method": "r²SCAN+rVV10", "program": "our DFT code", "energy_above_hull_meV_per_atom": 3, "band_gap_eV": 2.44, "magnetic_order_without_4f_moments": "none"}, "run_times": {"this_property": ["Our DFT code, HSE06 single point with band energies (12 atoms, 30 k-points, bands at 5 k-points): 3.4 min on 16 vCPUs (Intel Xeon)."]}}